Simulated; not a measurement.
{"formula": "Ca2Ir2Ga3Sn", "space_group": "Cm", "property": "optical response and colour of a metal", "method": {"name": "r²SCAN", "program": "dft", "known_error": "In our tests on 21 metals, its reflectance near 633 nm missed the measured one by 4 percentage points in the median, but by 19 to 28 in copper, TiN and AuAl₂, and in an earlier test by 38 in VN."}, "notes": ["The spectrum is that of independent particles, without local fields or spin–orbit coupling. The free electrons' damping isn't calculated, but taken as 0.1 eV. The transitions between bands are smeared by 0.1 eV, and their lifetimes, which would smooth peaks and dips, are left out.", "A reflectance is a flat surface's at normal incidence, and the colour is that of its mirror reflection in daylight. They and ε are means over polarisations. The film is free-standing and has that mean ε, and the sunlight is AM1.5G. The sphere is far smaller than the wavelength, and a value for a range is a mean over photon energy.", "The lowest plasmon is taken as the first energy at which ε₁ rises through zero with an ε₂ under 2, or under 5 if that zero is sharp. The strongest peak of energy loss can lie far higher. Over 8 eV ε₁ often grazes zero, so the plasmon can be many eV wide, and another zero could have counted. Its energy hasn't been tested against measurement."], "structure": {"cell": {"a": 10.59, "b": 4.2, "c": 7.206, "beta": 90.28}, "sites": [["Ca", "2a", 0, 0, 0], ["Ca", "2a", 0.1311, 0, 0.5208], ["Ir", "2a", 0.2735, 0, 0.0163], ["Ir", "2a", 0.8474, 0, 0.5273], ["Ga", "2a", 0.3988, 0, 0.7166], ["Ga", "2a", 0.7211, 0, 0.8269], ["Ga", "2a", 0.7211, 0, 0.2141], ["Sn", "2a", 0.4231, 0, 0.3176]], "relaxed_in": "r²SCAN", "starting_structure": "a calculated one from the Open Quantum Materials Database"}, "values": {"unscreened_plasma_energy_of_free_electrons_eV": 4.5, "least_unscreened_plasma_energy_over_polarisations_eV": 2.86, "polarisation_of_plasmon_and_onset": "in the direction in which the crystal conducts best", "lowest_plasmon_eV": 14.31, "interband_onset_eV": null, "reflectance_percent": {"450 nm": 43, "550 nm": 50, "633 nm": 58, "650 nm": 58}, "permittivity_at_633_nm": {"ε1": -5.3, "ε2": 13}, "interband_ε2": {"0.5 eV": 43, "0.75 eV": 25, "1 eV": 24, "1.25 eV": 22, "1.5 eV": 23, "2 eV": 13, "3 eV": 9.9, "5 eV": 6.2}, "plasmonic_quality_−ε1/ε2_at_633_nm": 0.4, "colour_CIELAB": {"L*": 77, "a*": 5, "b*": 8, "C*": 10}, "sunlight_absorbed_by_an_opaque_piece_percent": 43, "daylight_through_a_10_nm_film_percent": 37, "width_of_hyperbolic_range_eV": 0.0, "absorption_of_a_small_sphere_in_water_um2_per_um3": {"400 to 700 nm": 21, "700 to 1350 nm": 5.9}, "mean_interband_ε2_from_800_to_2500_nm": 25}, "ground_state": {"method": "r²SCAN", "program": "dft", "energy_above_hull_meV_per_atom": 28, "magnetic_order": "none"}, "notes_on_the_results": {"notes": ["The free electrons' plasma energy is 4.50 eV (5.3 along b, 5.0 along c and 2.9 along a). The plasmon is given for light polarised in the direction in which the crystal conducts best. That polarisation's ε₁ first rises through zero at 4.07 eV, but with an ε₂ of 6.5 that is too damped to count as a plasmon. The lowest zero that is sharp, or has little loss, is the plasmon at 14.31 eV.", "For light polarised in the direction in which the crystal conducts best, the ε₂ of the transitions between bands is already over 1 at 0.3 eV, the lowest energy that is looked at, so no onset is given. A clear window, in which it stays under 1 just above the plasmon, is looked for only where the plasmon lies under 5 eV.", "At 633 nm, by axis, ε is −13 + 14i along b, −8.0 + 13i at 6° from c and 4.9 + 13i nearly perpendicular to the bc plane. Depending on the polarisation, the reflectance runs from 42 to 70%, a contrast of 29 points by the unrounded values.", "The absorption of a small sphere of it in water has no strong, clear peak between 0.5 and 5 eV, but rises to 66 μm² per μm³ by 5 eV. The sphere's plasmon needs ε₁ near −3.5 and a small ε₂.", "From 0.79 eV to 3.90 eV, ε₁ is negative for one polarisation and positive for another, and that is the widest of several such stretches. But to count as hyperbolic it has to be larger in size than ε₂ in both, and no such range is 0.05 eV wide. Within that stretch it comes nearest at 1.92 eV, where ε is −13 + 15i along b and 4.8 + 13i nearly perpendicular to the bc plane."]}, "run_times": {"this_property": ["r²SCAN single point with independent-particle optics (8 atoms, 384 k-points, 123 bands, k·p interpolation between the k-points): 2.1 min on 4 vCPUs (AMD EPYC)."]}}